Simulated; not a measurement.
{"formula": "Nd2CdGe2", "space_group": "P4/mbm", "property": "band gap", "method": {"name": "HSE06, without phonons or spin–orbit coupling", "program": "our DFT code", "known_error": "In our tests HSE06 closed several narrow gaps, of up to 0.3 eV, and an optical one of 0.75 eV. A zero can also be false where the real crystal has a lower symmetry."}, "notes": ["The remaining notes are on the crystal's structure and ground state.", "Nd is calculated as trivalent, with its 4f electrons held in the core, so their moment and levels are left out. Its PAW file is pslibrary's, regenerated with an added f projector that was set by agreement with VASP."], "structure": {"cell": {"a": 7.492, "c": 4.344}, "sites": [["Nd", "4g", 0.1799, 0.6799, 0], ["Cd", "2b", 0, 0, 0.5], ["Ge", "4h", 0.3815, 0.8815, 0.5]], "relaxed_in": "r²SCAN", "starting_structure": "a calculated one from the Materials Project"}, "values": {"band_gap_eV": 0.0}, "ground_state": {"method": "r²SCAN", "program": "our DFT code", "energy_above_hull_meV_per_atom": 0, "band_gap_eV": 0.0, "magnetic_order_without_4f_moments": "none"}, "run_times": {"this_property": ["Our DFT code, HSE06 single point with band energies (10 atoms, 64 k-points, bands at 6 k-points): 3.2 min on 16 vCPUs (AMD EPYC)."]}}